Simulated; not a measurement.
{"formula": "BaLa2Te4", "space_group": "Pnma", "property": "band gap under pressure", "method": {"name": "r²SCAN+rVV10, from cells of slightly less and more volume with the shape and atoms relaxed, at 0 K", "program": "dft", "known_error": "In our tests of r²SCAN on nine mostly stiff crystals without moments, the gap's dE/d ln V was on average 1.0 eV from the measured one and its dE/dP 7 meV per GPa, though a soft crystal's error per GPa can be many times that."}, "notes": ["The slopes leave out spin–orbit coupling, which can change them.", "The remaining notes are on the crystal's structure and ground state.", "Without spin–orbit coupling, a narrow gap in r²SCAN+rVV10 of a compound of Sb, Te, Hg or Tl can be too wide as well as too narrow.", "With spin–orbit coupling a gap in r²SCAN+rVV10 is usually too narrow, so it needn't be nearer the real one than the gap without."], "caution": "The crystal's structure or ground state is in some doubt; see the notes after the results.", "values": {"gap_slope_with_pressure_meV_per_GPa": -82.5, "gap_slope_with_log_volume_eV": 3.17, "least_direct_gap_slope_with_log_volume_eV": 3.17, "hydrostatic_bulk_modulus_GPa": 38.5}, "structure": {"cell": {"a": 13.235, "b": 4.724, "c": 16.796}, "sites": [["Ba", "4c", 0.2355, 0.25, 0.1588], ["La", "4c", 0.3923, 0.25, 0.4013], ["La", "4c", 0.4392, 0.25, 0.894], ["Te", "4c", 0.1558, 0.25, 0.5103], ["Te", "4c", 0.2274, 0.25, 0.8101], ["Te", "4c", 0.4394, 0.25, 0.5879], ["Te", "4c", 0.495, 0.25, 0.2188]], "relaxed_in": "r²SCAN+rVV10", "starting_structure": "a guess, made by putting other elements into another crystal's structure, and relaxing or resizing it with learned potentials"}, "ground_state": {"method": "r²SCAN+rVV10", "program": "dft", "energy_above_hull_meV_per_atom": 17, "band_gap_eV": 1.15, "band_gap_with_spin_orbit_eV": 0.98, "magnetic_order": "none"}, "notes_on_the_results": {"notes": ["With 2% less and more volume (steps of 0.02 in ln V), and the shape and atoms relaxed, the pressure changes by +0.81 and −0.73 GPa, which is a bulk modulus of 38.5 GPa. Each 1% of volume changes a by 0.40%, b by 0.26% and c by 0.33%.", "The r²SCAN+rVV10 gap changes by −66 meV when squeezed and by +61 meV when stretched, so dE/d ln V is 3.17 eV and dE/dP is −82.5 meV per GPa.", "The gap stays direct, so the least direct gap has nearly the same slope.", "The remaining notes are on the crystal's structure and ground state.", "The crystal lies 17 meV per atom above another structure of this formula, one built by analogy in space group I-42d.", "The ground state's band edges weren't searched for again with spin–orbit coupling, so its gap with that may be too wide."]}, "run_times": {"this_property": ["r²SCAN+rVV10 relaxation in a fixed cell, 8 runs (28 atoms, 48 k-points): from 36 s (1 step) to 2.0 min (4 steps) on 16 vCPUs (Intel Xeon), summing to 10 min.", "r²SCAN+rVV10 single point with band energies, 3 runs (28 atoms, 12 k-points, bands at 24 k-points): 22 to 45 s each on 16 vCPUs, summing to 1.8 min.", "Together these used 3.2 vCPU-hours."]}}